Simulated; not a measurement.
{"formula": "Sc3CoIn3Sn2", "space_group": "P-62m", "property": "relaxed structure and formation energy", "method": {"name": "r²SCAN", "program": "dft", "known_error": "On magnetic metals in our tests, it missed measured formation enthalpies by 0.08 eV per atom and volumes by 2% on average. Its competing phases and elements may have used any of our builds. Put on one zero, their energies agreed within 0.13 meV per atom in nine of ten, but about one magnetic run in fifty ended in another state."}, "notes": ["The values with spin–orbit coupling rest on a further run, with no atom moved and the spins started along c. All the others leave it out.", "The hull is built from a list of measured and predicted phases of these elements, in the same method. Most of those were relaxed by a learned potential and then loosely by DFT, which in a few left the potential's cell as it was.", "In our tests the cohesive energies of 22 transition metals missed by 0.4 eV per atom on average, and a compound carries its elements' errors in proportion.", "The states at the Fermi level are averaged over about 0.1 eV.", "Our list of phases has no other structure of this formula, so none was compared.", "r²SCAN puts the magnetic metals Cr, Fe and Co too low in energy beside many of their compounds, so one that has been made can seem unstable, most of all where that element is among its competing phases. In our tests, the formation energies of CoSb, Co₂P, Zr₂Co, HfCo₂, FeGe, FeSi and Cr₃Si lay about 0.1 to 0.2 eV per atom above measured ones, but those of Pt's alloys with Cr or Fe (CrPt₃, FePt, FePt₃ and Fe₃Pt) lay about as far below. r²SCAN puts grey tin, the reference for Sn, about 0.1 eV per atom too far below white tin, the metal (against the real difference in Mehl et al., arXiv:2010.07168). So a metal's formation energy can be about 0.1 eV too high for each Sn atom, as our fit to measured intermetallics also finds, with a wide scatter. That changes its energy above the hull only where elemental Sn is a competing phase."], "caution": "Some of these results are doubtful; see the notes after them.", "values": {"formation_energy_eV_per_atom": -0.434, "energy_above_hull_meV_per_atom": 55, "cohesive_energy_eV_per_atom": 3.83, "band_gap_eV": 0.0, "states_at_fermi_level_per_eV_per_atom": 0.34, "unenhanced_sommerfeld_coefficient_mJ_per_K2_per_mol_of_atoms": 0.8, "density_g_per_cm3": 6.66, "volume_Å3_per_atom": 21.5, "magnetic_order": "antiferromagnetic", "kind_of_order_is_decided_in_this_method": true, "net_moment_μB_per_formula_unit": 0.0, "formation_energy_with_spin_orbit_eV_per_atom": -0.438, "band_gap_with_spin_orbit_eV": 0.0, "states_at_fermi_level_with_spin_orbit_per_eV_per_atom": 0.34, "dimensions_of_bonding": 3, "is_polar": false, "nearest_neighbours_Å": {"Co–In": 2.7, "Sc–Co": 2.77, "In–Sn": 2.88}, "neighbours": {"Sc": "1 Co at 2.77 Å, 4 Sn at 3.10 Å and 6 In (4 at 3.18 and 2 at 3.52 Å)", "Co": "6 In at 2.70 Å and 3 Sc at 2.77 Å", "In": "2 Co at 2.70 Å, 2 Sn at 2.88 Å, 2 In at 3.01 Å and 6 Sc (4 at 3.18 and 2 at 3.52 Å) [distorted cuboctahedron]", "Sn": "3 In at 2.88 Å and 6 Sc at 3.10 Å"}, "lowest_mixture_of_other_formulas": [{"formula": "ScIn3", "space_group": "Pm-3m", "share_of_atoms": 0.444, "formation_energy_eV_per_atom": -0.396, "structure_is_from": "the Materials Project"}, {"formula": "ScSn", "space_group": "I4_1/amd", "share_of_atoms": 0.333, "formation_energy_eV_per_atom": -0.695, "structure_is_by_analogy": true}, {"formula": "ScCo2Sn", "space_group": "Fm-3m", "share_of_atoms": 0.222, "formation_energy_eV_per_atom": -0.364, "structure_is_from": "the Materials Project"}], "energy_above_that_mixture_meV_per_atom": 55}, "structure": {"cell": {"a": 7.362, "c": 4.123}, "sites": [["Sc", "3f", 0.3761, 0, 0], ["Co", "1a", 0, 0, 0], ["In", "3g", 0.7637, 0, 0.5], ["Sn", "2d", "1/3", "2/3", 0.5]], "relaxed_in": "r²SCAN", "before_relaxation": {"source": "a guess, made by putting other elements into a known structure and scaling its cell", "space_group": "P-62m", "cell": {"a": 7.215, "c": 4.271}, "sites": [["Sc", "3f", 0.3993, 0, 0], ["Co", "1a", 0, 0, 0], ["In", "3g", 0.7654, 0, 0.5], ["Sn", "2d", "1/3", "2/3", 0.5]]}}, "notes_on_the_results": {"notes": ["DFT reaches this structure both by itself and after a learned potential has taken the relaxation's first steps. No distortion of lower symmetry was looked for, except any that an order of spins or orbitals brings, so the crystal may be unstable against one.", "The formation energy is relative to hcp Sc (ferromagnetic in r²SCAN, unlike the real metal; the moments lower that metal by about 40 meV per Sc atom), ferromagnetic fcc Co (lower in r²SCAN than its usual form), tetragonal In and grey Sn.", "Only some starts reach its moments, and DFT often gives such a metal moments that the real one lacks, so this one's may not be real."]}, "run_times": {"relaxation_and_ground_state": ["The learned potential PET-OMat, first guess at the structure, which DFT may not use (9 atoms): 11 s on 4 vCPUs (AMD EPYC).", "r²SCAN single point, 13 runs: from 10 s (9 atoms, 225 k-points, light settings) to 45 s (18 atoms, 5×5×5 k-mesh, spin-polarised, light settings) on 4 vCPUs (AMD EPYC), summing to 4.5 min.", "r²SCAN single point, 5 runs (spin-polarised): from 27 s (18 atoms, 288 k-points) to 1.8 min (36 atoms, 144 k-points) on 16 vCPUs (AMD EPYC), summing to 5.1 min.", "r²SCAN relaxation, 6 runs (spin-polarised): from 21 s (9 atoms, 225 k-points, 5 steps) to 87 s (36 atoms, 75 k-points, 4 steps) on 16 vCPUs (AMD EPYC), summing to 3.5 min.", "r²SCAN relaxation, 2 runs (9 atoms, 112 k-points, spin-polarised, 5 steps): 36 to 39 s each on 4 vCPUs (AMD EPYC).", "r²SCAN single point with band energies (18 atoms, 288 k-points, bands at 72 k-points, spin-polarised): 55 s on 16 vCPUs (AMD EPYC).", "r²SCAN single point with density of states (18 atoms, 4×4×4 k-mesh, 8×8×8 k-mesh for the density of states, spin-polarised): 24 s on 16 vCPUs (AMD EPYC).", "r²SCAN+SOC single point with density of states (18 atoms, 4×4×4 k-mesh, 8×8×8 k-mesh for the density of states): 81 s on 16 vCPUs (AMD EPYC).", "Together these used 3.4 vCPU-hours."]}}